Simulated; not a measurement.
{"formula": "YScPd14", "space_group": "P4/mmm", "property": "relaxed structure and formation energy", "method": {"name": "r²SCAN", "program": "dft", "known_error": "On alloys and other crystals with few anions or none in our tests, it missed measured formation enthalpies by 0.05 eV per atom and volumes by 1.5% on average. Its competing phases and elements may have used any of our builds. Put on one zero, their energies agreed within 0.13 meV per atom in nine of ten, but about one magnetic run in fifty ended in another state."}, "notes": ["A learned potential took the relaxation's first steps, and DFT finished it. No distortion of lower symmetry was looked for, except any that an order of spins or orbitals brings, so the crystal may be unstable against one.", "The hull is built from a list of measured and predicted phases of these elements, in the same method. Most of those were relaxed by a learned potential and then loosely by DFT, which in a few left the potential's cell as it was.", "In our tests the cohesive energies of 22 transition metals missed by 0.4 eV per atom on average, and a compound carries its elements' errors in proportion.", "The states at the Fermi level are averaged over about 0.1 eV.", "A label such as Pd1 counts that element's sites, in the structure's order.", "The formation energy is relative to hcp Y (ferromagnetic in r²SCAN, unlike the real metal; the moments lower that metal by about 40 meV per Y atom), hcp Sc (ferromagnetic in r²SCAN, unlike the real metal; the moments lower that metal by about 40 meV per Sc atom) and fcc Pd (ferromagnetic in r²SCAN, unlike the real metal; the moments lower that metal by about 10 meV per Pd atom).", "Our list of phases has no other structure of this formula, so none was compared."], "structure": {"cell": {"a": 5.621, "c": 7.948}, "sites": [["Y", "1a", 0, 0, 0], ["Sc", "1c", 0.5, 0.5, 0], ["Pd", "1b", 0, 0, 0.5], ["Pd", "1d", 0.5, 0.5, 0.5], ["Pd", "2e", 0, 0.5, 0.5], ["Pd", "2f", 0, 0.5, 0], ["Pd", "8r", 0.253, 0.253, 0.2545]], "relaxed_in": "r²SCAN", "before_relaxation": {"source": "a calculated one from the Alexandria database", "space_group": "P4/mmm", "cell": {"a": 5.694, "c": 7.984}, "sites": [["Y", "1a", 0, 0, 0], ["Sc", "1c", 0.5, 0.5, 0], ["Pd", "1b", 0, 0, 0.5], ["Pd", "1d", 0.5, 0.5, 0.5], ["Pd", "2e", 0, 0.5, 0.5], ["Pd", "2f", 0, 0.5, 0], ["Pd", "8r", 0.2533, 0.2533, 0.2545]]}}, "values": {"formation_energy_eV_per_atom": -0.43, "energy_above_hull_meV_per_atom": 28, "cohesive_energy_eV_per_atom": 4.53, "band_gap_eV": 0.0, "states_at_fermi_level_per_eV_per_atom": 0.82, "unenhanced_sommerfeld_coefficient_mJ_per_K2_per_mol_of_atoms": 1.93, "density_g_per_cm3": 10.74, "volume_Å3_per_atom": 15.69, "magnetic_order": "none", "dimensions_of_bonding": 3, "is_polar": false, "nearest_neighbours_Å": {"Pd–Pd": 2.77, "Sc–Pd": 2.81, "Y–Pd": 2.81}, "neighbours": {"Y": "12 Pd (4 at 2.81 and 8 at 2.85 Å) [cuboctahedron]", "Sc": "12 Pd (4 at 2.81 and 8 at 2.82 Å) [cuboctahedron]", "Pd1, Pd2 and Pd3": "12 Pd at 2.77 to 2.81 Å [cuboctahedron]", "Pd4": "2 Y at 2.81 Å, 2 Sc at 2.81 Å and 8 Pd at 2.84 Å [cuboctahedron]", "Pd5": "10 Pd at 2.77 to 2.84 Å, 1 Sc at 2.82 Å and 1 Y at 2.85 Å [cuboctahedron]"}, "shortest_distances_of_other_pairs_Å": {"Y–Sc": 3.97}, "lowest_mixture_of_other_formulas": [{"formula": "ScPd8", "space_group": "I4/mmm", "share_of_atoms": 0.562, "formation_energy_eV_per_atom": -0.417, "structure_is_from": "Alexandria"}, {"formula": "YPd7", "space_group": "Fm-3m", "share_of_atoms": 0.375, "formation_energy_eV_per_atom": -0.448, "structure_is_by_analogy": true}, {"formula": "YPd3", "space_group": "Pm-3m", "share_of_atoms": 0.062, "formation_energy_eV_per_atom": -0.883, "structure_is_from": "the Materials Project"}], "energy_above_that_mixture_meV_per_atom": 28}, "notes_on_the_results": {"notes": ["No lower state came from starting with parallel or opposed spins."]}, "run_times": {"relaxation_and_ground_state": ["The learned potential PET-MAD, first guess at the structure, which DFT may not use (16 atoms): 15 s on 4 vCPUs (AMD EPYC).", "r²SCAN single point, 12 runs (16 atoms): from 17 s (150 k-points, light settings) to 68 s (150 k-points, spin-polarised, light settings) on 4 vCPUs (Intel Xeon), summing to 7.0 min.", "r²SCAN single point, 2 runs (16 atoms): 18 s (150 k-points, spin-polarised, light settings) and 26 s (864 k-points) on 16 vCPUs (Intel Xeon).", "r²SCAN relaxation (16 atoms, 150 k-points, 4 steps): 19 s on 16 vCPUs (Intel Xeon).", "r²SCAN single point with band energies (16 atoms, 245 k-points, bands at 108 k-points): 23 s on 16 vCPUs (Intel Xeon).", "Together these used 52 vCPU-minutes."]}}